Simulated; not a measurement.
{"formula": "Sr2Zr3O8", "space_group": "C2/m", "property": "point defect", "of": {"defect": "N on O's site", "site": ["O", "4i", 0.0966, 0, 0.4079]}, "method": {"name": "HSE06 supercell at one k-point, with the atoms held where r²SCAN left them after a search in PBEsol, and corrected for its size", "program": "VASP 6.6.1, with our DFT code for the band gap and the permittivities, and pydefect 0.10.1 for the correction"}, "notes": ["Only the nearest neighbours are listed, so longer bonds may be left out.", "The remaining notes are on the crystal's structure and ground state.", "The gap in r²SCAN is typically 20 to 30% too narrow, by our tests."], "caution": "Some of these results are doubtful; see the notes after them.", "values": {"host_band_gap_eV": 5.5, "stable_charges": [3, 2, 0, -1], "transition_levels": [{"charges": "+3/+2", "above_valence_band_eV": 0.68, "below_conduction_band_eV": 4.83}, {"charges": "+2/0", "above_valence_band_eV": 1.53, "below_conduction_band_eV": 3.98}, {"charges": "0/-1", "above_valence_band_eV": 2.04, "below_conduction_band_eV": 3.47}]}, "structure": {"cell": {"a": 11.857, "b": 6.581, "c": 5.492, "beta": 110.93}, "sites": [["Sr", "4i", 0.2801, 0, 0.842], ["Zr", "2a", 0, 0, 0], ["Zr", "4h", 0, 0.2631, 0.5], ["O", "4i", 0.0966, 0, 0.4079], ["O", "4i", 0.3972, 0, 0.5465], ["O", "8j", 0.1037, 0.2163, 0.8916]], "relaxed_in": "r²SCAN", "starting_structure": "a guess, made by putting other elements into a structure that a learned potential had relaxed, and scaling its cell"}, "ground_state": {"method": "r²SCAN", "program": "our DFT code", "energy_above_hull_meV_per_atom": 62, "magnetic_order": "none"}, "notes_on_the_results": {"notes": ["Charges from +3 to −1 were calculated, in a supercell of 65 atoms whose images lie 10.0 Å apart. There, at one mean-value k-point, away from Γ, VASP relaxed 21 defect structures with PBEsol, and then, with r²SCAN, the best at each charge that the defect held. A relaxation stops, often at its first step in the second functional, once it is predicted to gain under 4 meV more in the first or 8 meV in the second, and that gain is counted. One that runs out of steps may have up to 50 meV left. The size correction (after Kumagai and Oba) uses a static permittivity of 9.8 to 19.8 by axis. Of three sites it is on the one that is lowest at a charge of −1, by 0.21 and 0.41 eV in PBEsol. Its other charges were started only there, and on another site its levels may differ.", "VASP then ran HSE06 on five of the defect's structures and on the perfect cell, with the atoms held. Those are the states that were stable in r²SCAN or might become so, and the hybrid hasn't tested any other charge. The valence-band top is the perfect cell's highest level, moved by r²SCAN's step from its k-point to the true top, and the gap of 5.5 eV is HSE06's by our DFT code.", "As the Fermi level rises through the gap, the defect's charge goes from +3 to +2, then 0, then −1. (+3/+2) lies 0.68 eV above the valence-band top and 4.83 eV below the conduction-band bottom. (+2/0) lies 1.53 eV above the valence-band top and 3.98 eV below the conduction-band bottom. It takes more than one electron at once (negative U), and there the charge +1 lies 0.20 eV higher. (0/−1) lies 2.04 eV above the valence-band top and 3.47 eV below the conduction-band bottom.", "Counting from the valence-band top, the study from r²SCAN's energies, in the same gap, has (+3/+2) at 0.71 eV; (+2/0) at 1.39 eV; (0/−1) at 2.05 eV.", "At a charge of −1, it has 3 Zr at 2.07 to 2.16 Å and 1 Sr at 2.59 Å, where O had 3 Zr at 2.12 to 2.23 Å and 1 Sr at 2.59 Å. At a charge of 0, with one unpaired electron and 78% of the atoms' spin on one N, it has 3 Zr at 2.19 to 2.29 Å and 1 Sr at 2.62 Å, where O had 3 Zr at 2.12 to 2.23 Å and 1 Sr at 2.59 Å. At a charge of +2, with one unpaired electron and 64% of the atoms' spin on one N, it has 1 O at 1.41 Å and 2 Zr at 2.18 Å, where O had 3 Zr at 2.12 to 2.23 Å and 1 Sr at 2.59 Å (of which 1 Sr is now 3.14 Å away and 1 Zr is now 2.80 Å away), and lies 0.7 Å off the site, and one O atom has moved 0.7 Å towards the defect's site. At a charge of +3, it has 1 O at 1.27 Å and 2 Zr at 2.14 to 2.18 Å, where O had 3 Zr at 2.12 to 2.23 Å and 1 Sr at 2.59 Å (of which 1 Sr is now 4.04 Å away and 1 Zr is now 3.28 Å away), and lies 1.6 Å off the site.", "At a charge of +3, HSE06 leaves a force of 1.4 eV/Å, net of any in the perfect cell, on an atom, so that state might gain up to some tenths of an eV by relaxing.", "In the study in r²SCAN, the last hole at a charge of +3 is bound hardly more deeply, if at all, than one that traps itself in the perfect crystal, which gains 0.77 eV with its self-interaction avoided. So it may belong or pass to the host, and that charge may not be stable. HSE06 often makes so wide a gap too narrow, by a few tenths of an eV or, in the widest, by over 2 eV, so levels may lie further from one edge or both than is given, and one just inside the true gap may be missed."], "on_the_method": {"known_error": "Only two deep acceptors' levels were checked, which were 0.06 and 0.13 eV deeper than measured."}}, "run_times": {"this_property": ["Our DFT code, r²SCAN single point (13 atoms, 48 k-points): 6 s on 4 vCPUs (AMD EPYC).", "Our DFT code, HSE06 single point with band energies (13 atoms, 30 k-points, bands at 6 k-points): 82 s on 16 vCPUs (AMD EPYC).", "Our DFT code, r²SCAN single point with band energies (13 atoms, 100 k-points, bands at 4 k-points): 10 s on 4 vCPUs (AMD EPYC).", "Our DFT code, r²SCAN DFPT Γ-point phonons, permittivity and Born charges with their ground state (13 atoms, 48 k-points, further k-points of its own for the field's response): 20 s on 16 vCPUs (AMD EPYC).", "pydefect, finite-size charge corrections, 27 runs: 2 to 4 s each on 4 vCPUs (AMD EPYC), summing to 66 s.", "Its runs, timed or not, include those on the perfect crystal, and the semilocal search for the defect's structures."]}}